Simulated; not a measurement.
{"formula": "KSnPS4", "space_group": "P2_1/c", "property": "lattice thermal conductivity", "of": {"temperature_K": 600}, "method": {"name": "the phonons' Boltzmann equation with three-phonon, four-phonon and isotope scattering, and wave-like tunnelling between branches, on forces from r²SCAN", "program": "The DFT code, phono3py 4.13 and FourPhonon 1.3, with our own scripts for the force constants", "known_error": "In our tests near 300 K, some in PBEsol, crystals that were too anharmonic for this method or had imaginary modes came out at 0.3 to 4 times the measured value."}, "notes": ["An element's sites are numbered in the order in which the structure lists them.", "Wavevectors q are in the reciprocal axes of the conventional cell.", "The values leave out spin–orbit coupling.", "The remaining notes are on the crystal's structure and ground state.", "The gap in r²SCAN is typically 20 to 30% too narrow, by our tests."], "caution": "Some of these results are doubtful; see the notes after them.", "values": {"conductivity_W_per_m_K": null}, "structure": {"cell": {"a": 6.928, "b": 12.227, "c": 11.417, "beta": 128.96}, "sites": [["K", "4e", 0.1074, 0.1049, 0.3716], ["Sn", "4e", 0.299, 0.6285, 0.6148], ["P", "4e", 0.3437, 0.1621, 0.1336], ["S", "4e", 0.1293, 0.2354, 0.6458], ["S", "4e", 0.127, 0.0833, 0.9276], ["S", "4e", 0.3886, 0.75, 0.8494], ["S", "4e", 0.4911, 0.5466, 0.1963]], "relaxed_in": "r²SCAN", "starting_structure": "a measured one from the Crystallography Open Database"}, "ground_state": {"method": "r²SCAN", "program": "dft", "energy_above_hull_meV_per_atom": 0, "magnetic_order": "none"}, "notes_on_the_results": {"notes": ["The conductivity isn't settled, since at 600 K the calculated widths of its phonons are on average 19.2% of their frequencies, counting none as over 100%, and we trust this perturbation theory only up to 8%. Without four-phonon scattering, whose calculated rates are unsure once they are so high, the mean width would be 11.4%. The fitted force constants give no imaginary phonon.", "The solution itself came to 0.37 W/(m K), as a mean over directions. That and the figures below may be far off, and count as no values. In our tests, crystals that were too anharmonic mostly came out at 0.4 to 0.9 times their measured conductivities, but CuI at 4 times. The force constants were fitted to the forces in 70 randomly displaced supercells, with Born charges found by perturbation theory with r²SCAN.", "By direction, the solution came to 0.35 W/(m K) along a, 0.42 along b and 0.27 along c, and its principal values are 0.27, 0.42 and 0.42. The lowest lies 5° from c.", "The heat capacity is 1.49 MJ/(m³ K). In displacements as large as classical thermal motion's, the cubic forces are 26% of the harmonic ones. The strongest bonds set that figure, which says little of a loosely held atom. Over all the modes, most of which carry little heat, the phonons' widths are on average 19.2% of their frequencies, and would be 11.4% without four-phonon scattering. Four-phonon collisions make 29% of the scattering of those that carry the heat.", "Half of the heat is carried by phonons below 22 cm⁻¹, and nine tenths below 123, in a spectrum that reaches 587 and whose widest gap runs from 289 to 412. Half is carried by free paths of over 3.0 nm, in modes that hold 0.60% of the heat capacity. Half is carried by phonons that are faster than 1.5 km/s, and half by those that live longer than 1.7 ps. These medians follow whichever modes still carry the heat, so more scattering can raise them.", "By frequency, in steps of 50 cm⁻¹ from zero, the shares of the heat are 78, 9, 4, 2, 1 and 2%, with 3% above 300. By branch, counted from the lowest at each wavevector, the first 6 carry 29, 23, 16, 3, 3 and 2%, and the other 78 together 25%.", "These are the 8 modes with the largest shares of the heat on this mesh of 225 wavevectors, each with its number of equivalent wavevectors, its frequency, speed and lifetime, and their joint share: branch 1 at q = (1/9, 1/5, −2/9), ×4, 12 cm⁻¹, 2.3 km/s, 4.6 ps, 3.9%; branch 3 at q = (0, 1/5, 0), ×2, 17 cm⁻¹, 2.8 km/s, 4.9 ps, 3.2%; branch 1 at q = (0, 0, 1/5), ×2, 13 cm⁻¹, 2.3 km/s, 5.7 ps, 3.1%; branch 2 at q = (1/9, 0, −1/45), ×2, 13 cm⁻¹, 2.0 km/s, 6.2 ps, 2.4%; branch 2 at q = (1/9, 1/5, −2/9), ×4, 17 cm⁻¹, 1.9 km/s, 4.0 ps, 2.3%; branch 1 at q = (1/9, 1/5, −1/45), ×4, 11 cm⁻¹, 1.9 km/s, 4.0 ps, 2.2%; branch 3 at q = (1/9, 0, −2/9), ×2, 18 cm⁻¹, 2.4 km/s, 3.7 ps, 2.2%; branch 2 at q = (0, 1/5, 0), ×2, 12 cm⁻¹, 2.1 km/s, 6.0 ps, 2.2%. The modes nearest Γ also stand for the longer waves that the mesh misses, so their shares, and those of the lowest frequencies, depend on the mesh. The four-phonon rates are sampled at random, so the lifetime and share of a mode that is scattered mostly that way can be far off.", "It would be 13% higher without four-phonon scattering, the same with one isotope of each element, and the same by relaxation times, which treat every collision as resisting the flow. Tunnelling between modes gives 75% of it, or 0.28 W/(m K), which is left out of the shares of the heat above. Our own correction for the longest sound waves, which phono3py's mesh samples poorly, gives 4% of the conductivity. In grains of 100 nm, whose walls scatter every phonon, it is 0.37 W/(m K), or 100% as much. That includes 0.28 W/(m K) of tunnelling, which was calculated again with the walls' scattering added to the modes' widths. Of the heat in those grains, tunnelling aside, half is carried below 23 cm⁻¹ and nine tenths below 128, and the lowest three branches carry 66%. With tunnelling, the conductivity within such a grain is 0.34 W/(m K) along a, 0.42 along b and 0.26 along c. Tunnelling isn't calculated again for the mean values without four-phonon scattering and with one isotope of each element, but is held at 0.28 W/(m K).", "By the fitted force constants, the lowest optical mode at Γ is 33 cm⁻¹, with 42% of its kinetic energy on S (15% on S3 and 13% on S1), 28% on Sn and 20% on K; and the lowest mode of the waves that double the cell, at q = (0, 1/2, 0), is 20 cm⁻¹, moving the atoms mostly along c, with 43% of its kinetic energy on S (12% on S3 and 10% on S2), 36% on Sn and 12% on K. Under 40 cm⁻¹ the fit can be off by tens of cm⁻¹, and can hide a weak instability. A mode can be low because its atoms are heavy, so these shares needn't show which atom is held most loosely.", "At 600 K its phonons are strongly damped. Heat then also shifts their frequencies, which is left out, and can change the value by a third or more.", "A separate calculation of its harmonic spectrum, by frozen waves, found no imaginary mode at its own wavevectors.", "The remaining notes are on the crystal's structure and ground state.", "Its volume ends 8% larger than in the measured structure from which it began, which is beyond the usual error."]}, "run_times": {"this_property": ["Drawing of randomly displaced supercells: 2 s on 4 vCPUs (AMD EPYC).", "r²SCAN single point, 74 runs: from 10 s (84 atoms, 4 k-points) to 90 s (140 atoms, 4 k-points) on 16 vCPUs, summing to 32 min.", "r²SCAN DFPT permittivity and Born charges with their ground state (28 atoms, 24 k-points, further k-points of its own for the field's response): 5 s on one H100 GPU.", "phono3py and FourPhonon, phonon Boltzmann transport with three-phonon scattering and randomly sampled four-phonon processes, after a fit of force constants to given forces (28 atoms, 225 three-phonon q-points): 9.0 min on 16 vCPUs (Intel Xeon).", "Together these used 11 vCPU-hours and 5 s of an H100."]}}